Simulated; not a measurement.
{"formula": "Y2CuScTe5", "space_group": "Cmc2_1", "property": "effective masses", "method": {"name": "r²SCAN+rVV10 without spin–orbit coupling or phonons, as the bare bands' conductivity masses, averaged over each edge's carriers at 300 K", "program": "The DFT code and BoltzTraP2 26.3.1"}, "notes": ["A carrier's mass is the harmonic mean over directions.", "The distance to the next band is the least at one k-point, among the states within 0.1 eV of the edge.", "Spin–orbit coupling on its heavy atoms can change the masses markedly.", "The remaining notes are on the crystal's structure and ground state.", "r²SCAN+rVV10 puts Cu's and Ag's filled d levels too high, so such a compound's gap is typically 0.6 to 1.1 eV too narrow, and can close."], "caution": "Some of these results are doubtful; see the notes after them.", "structure": {"cell": {"a": 4.165, "b": 18.378, "c": 12.677}, "sites": [["Y", "4a", 0, 0.1104, 0], ["Y", "4a", 0, 0.1263, 0.3814], ["Cu", "4a", 0, 0.4269, 0.2269], ["Sc", "4a", 0, 0.1877, 0.6749], ["Te", "4a", 0, 0.0418, 0.6212], ["Te", "4a", 0, 0.2858, 0.0187], ["Te", "4a", 0, 0.3087, 0.3394], ["Te", "4a", 0, 0.3508, 0.6862], ["Te", "4a", 0, 0.4994, 0.8984]], "relaxed_in": "r²SCAN+rVV10", "starting_structure": "a calculated one from the Alexandria database"}, "values": {"electron_mass_mₑ": 0.45, "electron_masses_by_direction_mₑ": {"along a": 0.32, "along c": 0.53, "along b": 0.59}, "electron_density_of_states_mass_mₑ": 0.44, "effective_density_of_conduction_states_at_300_K_per_cm3": 7.4e+18, "conduction_bottom_at": "Γ", "distance_to_the_next_conduction_band_eV": 0.56, "hole_mass_mₑ": 0.43, "hole_masses_by_direction_mₑ": {"along a": 0.2, "along c": 0.94, "along b": 1.1}, "hole_density_of_states_mass_mₑ": 0.56, "effective_density_of_valence_states_at_300_K_per_cm3": 1e+19, "valence_top_at": "Γ", "distance_to_the_next_valence_band_eV": 0.31}, "ground_state": {"method": "r²SCAN+rVV10", "program": "dft", "energy_above_hull_meV_per_atom": 45, "magnetic_order": "none"}, "notes_on_the_results": {"notes": ["The gap of these bands, 0.20 eV, is well under HSE06's with spin–orbit coupling, 0.43, so a light band's mass is probably too light.", "The remaining notes are on the crystal's structure and ground state.", "The ground state's band edges weren't searched for again with spin–orbit coupling, so its gap with that may be too wide."], "on_the_method": {"known_error": "These bands' gap is far from HSE06's, which our tests don't cover, and a light band's mass can then be off by a factor of two or more."}}, "run_times": {"this_property": ["r²SCAN+rVV10 single point with band energies, 6 runs (18 atoms, 80 k-points): from 24 s (bands at 28 k-points) to 2.1 min (bands at 320 k-points) on 16 vCPUs (AMD EPYC), summing to 6.7 min.", "BoltzTraP2, band interpolation and Boltzmann transport (18 atoms, 5 bands, 399 irreducible k-points): 11 s on 4 vCPUs (AMD EPYC).", "Together these used 1.8 vCPU-hours."]}}